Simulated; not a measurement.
{"formula": "MgPd4Ga3", "space_group": "R3", "property": "relaxed structure and formation energy", "method": {"name": "r²SCAN", "program": "dft", "known_error": "On alloys and other crystals with few anions or none in our tests, it missed measured formation enthalpies by 0.05 eV per atom and volumes by 1.5% on average. Its competing phases and elements may have used any of our builds. Put on one zero, their energies agreed within 0.13 meV per atom in nine of ten, but about one magnetic run in fifty ended in another state."}, "notes": ["A learned potential took the relaxation's first steps, and DFT finished it. No distortion of lower symmetry was looked for, except any that an order of spins or orbitals brings, so the crystal may be unstable against one.", "The hull is built from a list of measured and predicted phases of these elements, in the same method. Most of those were relaxed by a learned potential and then loosely by DFT, which in a few left the potential's cell as it was.", "In our tests the cohesive energies of 22 transition metals missed by 0.4 eV per atom on average, and a compound carries its elements' errors in proportion.", "The states at the Fermi level are averaged over about 0.1 eV.", "A label such as Pd1 counts that element's sites, in the structure's order.", "The formation energy is relative to hcp Mg, fcc Pd (ferromagnetic in r²SCAN, unlike the real metal; the moments lower that metal by about 10 meV per Pd atom) and α-Ga."], "caution": "Some of these results are doubtful; see the notes after them.", "structure": {"cell": {"a": 6.909, "c": 8.71}, "sites": [["Mg", "3a", 0, 0, 0], ["Pd", "3a", 0, 0, 0.3054], ["Pd", "9b", 0.0225, 0.7608, 0.7677], ["Ga", "9b", 0.0985, 0.39, 0.2079]], "relaxed_in": "r²SCAN", "before_relaxation": {"source": "a guess, made by putting other elements into another crystal's structure, and relaxing or resizing it with learned potentials", "space_group": "R3", "cell": {"a": 6.905, "c": 8.693}, "sites": [["Mg", "3a", 0, 0, 0], ["Pd", "3a", 0, 0, 0.3082], ["Pd", "9b", 0.0248, 0.7635, 0.7656], ["Ga", "9b", 0.0989, 0.3896, 0.2055]]}}, "values": {"formation_energy_eV_per_atom": -0.67, "energy_above_hull_meV_per_atom": 13, "cohesive_energy_eV_per_atom": 4.0, "band_gap_eV": 0.0, "states_at_fermi_level_per_eV_per_atom": 0.4, "unenhanced_sommerfeld_coefficient_mJ_per_K2_per_mol_of_atoms": 0.95, "density_g_per_cm3": 9.12, "volume_Å3_per_atom": 15.0, "magnetic_order": "none", "dimensions_of_bonding": 3, "is_polar": true, "nearest_neighbours_Å": {"Pd–Ga": 2.56, "Mg–Pd": 2.66}, "neighbours": {"Mg": "7 Pd (1 at 2.66, 3 at 2.67 and 3 at 2.68 Å) and 6 Ga (3 at 3.01 and 3 at 3.03 Å)", "Pd1": "6 Ga (3 at 2.57 and 3 at 2.72 Å), 1 Mg at 2.66 Å and 6 Pd (3 at 2.96 and 3 at 3.10 Å)", "Pd2": "5 Ga at 2.56 to 2.71 Å, 2 Mg at 2.67 and 2.68 Å and 6 Pd at 2.96 to 3.10 Å", "Ga": "7 Pd at 2.56 to 2.72 Å, 2 Mg at 3.01 and 3.03 Å and 4 Ga (2 at 3.08 and 2 at 3.09 Å)"}, "lowest_mixture_of_other_formulas": [{"formula": "PdGa", "space_group": "P2_13", "share_of_atoms": 0.5, "formation_energy_eV_per_atom": -0.656, "structure_is_from": "the Materials Project"}, {"formula": "MgPd2Ga", "space_group": "Fm-3m", "share_of_atoms": 0.5, "formation_energy_eV_per_atom": -0.71, "structure_is_from": "the Materials Project"}], "energy_above_that_mixture_meV_per_atom": 13}, "notes_on_the_results": {"notes": ["Learned potentials relaxed some other structures of this formula and put them higher, and DFT didn't calculate them, so one may still be lower. The nearest is in space group R-3m, and is estimated to lie about 25 meV per atom higher.", "The relaxed crystal is itself among the listed phases, one built by analogy with a form of Pd₄Ga₃Al.", "No lower state came from starting with parallel spins."]}, "run_times": {"relaxation_and_ground_state": ["The learned potential PET-MAD, first guess at the structure, which DFT may not use (8 atoms): 11 s on 4 vCPUs (AMD EPYC).", "r²SCAN single point, 5 runs (8 atoms): from 12 s (81 k-points, spin-polarised) to 32 s (686 k-points) on 4 vCPUs (AMD EPYC), summing to 93 s.", "r²SCAN relaxation, 2 runs (8 atoms): 14 s (432 k-points, 5 steps) and 16 s (686 k-points, 6 steps) on 16 vCPUs (AMD EPYC).", "r²SCAN single point with band energies (8 atoms, 432 k-points, bands at 342 k-points): 22 s on 16 vCPUs (AMD EPYC).", "Together these used 21 vCPU-minutes."]}}